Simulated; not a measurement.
{"formula": "LaAsS", "space_group": "Pnma", "property": "phonon-limited electrical resistivity", "method": {"name": "An attempt at harmonic phonons and their coupling to the electrons by linear response in r²SCAN, without spin–orbit coupling", "program": "dft", "known_error": "In our tests it gave 0.35 to 1.6 times the measured resistivities of 37 compounds, and typically 0.85 times."}, "caution": "The crystal's structure or ground state is in some doubt; see the notes after the results.", "structure": {"cell": {"a": 17.784, "b": 3.975, "c": 4.083}, "sites": [["La", "4c", 0.1464, 0.25, 0.2305], ["As", "4c", 0.0025, 0.25, 0.6965], ["S", "4c", 0.3142, 0.25, 0.2335]], "relaxed_in": "r²SCAN", "starting_structure": "a calculated one from the Materials Project"}, "values": {"resistivity_300K_microohm_cm": null}, "ground_state": {"method": "r²SCAN", "program": "dft", "energy_above_hull_meV_per_atom": 0, "magnetic_order": "none"}, "notes_on_the_results": {"notes": ["No value is given. On its mesh of k-points, and without spin–orbit coupling, r²SCAN gives it a gap of about 0.5 eV, so the linear response wasn't started. The crystal may be a semiconductor, or a semimetal whose small pockets that mesh misses.", "The remaining notes are on the crystal's structure and ground state.", "Learned potentials relaxed some other structures of this formula and put them higher, and DFT didn't calculate them, so one may still be lower.", "The ground state's bands, in r²SCAN, touch or overlap only slightly, and that functional can close a real gap."]}, "run_times": {"this_property": ["r²SCAN single point, 3 runs (12 atoms): from 5 s (32 k-points) to 13 s (192 k-points) on 4 vCPUs, summing to 29 s.", "r²SCAN relaxation (12 atoms, 64 k-points, 5 steps): 12 s on 4 vCPUs (Intel Xeon 6975P-C).", "Together these used 2.7 vCPU-minutes."]}}